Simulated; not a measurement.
{"formula": "Ce(SO4)2·4H2O", "space_group": "Fddd", "property": "relaxed structure and formation energy", "method": {"name": "r²SCAN+rVV10", "program": "dft", "known_error": "On layered crystals in our tests, it missed measured formation enthalpies by 0.08 eV per atom and volumes by 1.9% on average."}, "notes": ["A learned potential took the relaxation's first steps, and DFT finished it. No distortion of lower symmetry was looked for, except any that an order of spins or orbitals brings, so the crystal may be unstable against one.", "The hull is built from a list of measured and predicted phases of these elements, in the same method. Most of those were relaxed by a learned potential and then loosely by DFT, which in a few left the potential's cell as it was.", "The formation energy leaves out zero-point energy, which matters with so much hydrogen.", "A label such as H1 counts that element's sites, in the structure's order.", "The formation energy is relative to fcc Ce, H₂ molecules, orthorhombic S₈ and O₂ molecules.", "Our list of phases has no other structure of this formula, so none was compared.", "The gap in r²SCAN+rVV10 is typically 20 to 30% too narrow, by our tests."], "caution": "Some of these results are doubtful; see the notes after them.", "structure": {"origin_choice": 2, "cell": {"a": 5.504, "b": 12.199, "c": 26.688}, "sites": [["Ce", "8a", 0.125, 0.125, 0.125], ["H", "32h", 0.0535, 0.0042, 0.3045], ["H", "32h", 0.1228, 0.3485, 0.9781], ["S", "16g", 0.125, 0.125, 0.4319], ["O", "32h", 0.0931, 0.3589, 0.7128], ["O", "32h", 0.0999, 0.0274, 0.8511], ["O", "32h", 0.1064, 0.3151, 0.3053]], "relaxed_in": "r²SCAN+rVV10", "before_relaxation": {"source": "a calculated one from the Materials Project", "space_group": "Fddd", "origin_choice": 2, "cell": {"a": 5.848, "b": 12.189, "c": 27.068}, "sites": [["Ce", "8a", 0.125, 0.125, 0.125], ["H", "32h", 0.054, 0.0025, 0.3054], ["H", "32h", 0.1227, 0.3514, 0.9768], ["S", "16g", 0.125, 0.125, 0.4327], ["O", "32h", 0.0797, 0.3533, 0.7131], ["O", "32h", 0.0875, 0.0276, 0.8503], ["O", "32h", 0.1001, 0.3142, 0.3054]]}}, "values": {"formation_energy_eV_per_atom": -1.584, "energy_above_hull_meV_per_atom": 0, "cohesive_energy_eV_per_atom": 4.34, "band_gap_eV": 1.46, "gap_is_direct": false, "least_direct_gap_eV": 1.47, "density_g_per_cm3": 3.0, "volume_Å3_per_atom": 9.74, "magnetic_order": "none", "dimensions_of_bonding": 2, "is_polar": false, "nearest_neighbours_Å": {"H–O": 0.98, "S–O": 1.47, "Ce–O": 2.32}, "neighbours": {"Ce": "8 O (4 at 2.32 and 4 at 2.37 Å) [CeO₈ square antiprism]", "H1": "1 O at 0.98 Å, facing 1 O at 1.78 Å (O–H···O 162°)", "H2": "1 O at 0.99 Å, facing 1 O at 1.67 Å (O–H···O 174°)", "S": "4 O (2 at 1.47 and 2 at 1.49 Å)", "O1": "1 S at 1.47 Å", "O2": "1 S at 1.49 Å and 1 Ce at 2.32 Å", "O3": "2 H at 0.98 and 0.99 Å (106° apart) and 1 Ce at 2.37 Å"}, "lowest_mixture_of_other_formulas": [{"formula": "(H3O)4(SO4)2·9H2O", "space_group": "Cm", "share_of_atoms": 0.615, "formation_energy_eV_per_atom": -1.133, "structure_is_from": "the Materials Project"}, {"formula": "Ce(SO4)2", "space_group": "Pbca", "share_of_atoms": 0.351, "formation_energy_eV_per_atom": -2.121, "structure_is_from": "the Materials Project"}, {"formula": "CeO2", "space_group": "Fm-3m", "share_of_atoms": 0.035, "formation_energy_eV_per_atom": -3.771, "structure_is_from": "the Materials Project"}], "energy_above_that_mixture_meV_per_atom": -13}, "measured": ["Measured on Ce(SO4)2(H2O)4 (orthorhombic Pnma, second modification): density 2.952 g/cm³ (single crystal, X-ray density, yellow form, X-ray diffraction)."], "notes_on_the_results": {"notes": ["One compound that might be among its lowest competing phases, Ce₂(SO₄)₃·4H₂O (space group P2_1/c, with 116 atoms in its primitive cell), went uncalculated, so the energy above the hull may be too low.", "The strongest bonds, judged by their lengths, form layers, and the shortest contact between those is H–O at 1.67 Å. Between atoms other than H it is O–O at 2.65 Å.", "The relaxed crystal is itself among the listed phases, one from the Materials Project, and the Materials Project or the COD lists a sample in its space group.", "No moments survive from a start with parallel spins.", "The band gap is indirect, from a point near k = (0, 0.85, 0) to Γ. The least direct gap lies at Γ. Here k is in the reciprocal axes of the conventional cell."]}, "run_times": {"relaxation_and_ground_state": ["The learned potential PET-MAD, first guess at the structure, which DFT may not use (46 atoms): 16 s on 4 vCPUs (Intel Xeon).", "r²SCAN+rVV10 single point (46 atoms, 20 k-points, spin-polarised): 46 s on 16 vCPUs (AMD EPYC).", "r²SCAN+rVV10 relaxation, 2 runs (46 atoms): 39 s (80 k-points, 2 steps) and 2.9 min (20 k-points, 14 steps) on 16 vCPUs (AMD EPYC).", "r²SCAN+rVV10 single point with band energies, 3 runs (46 atoms, 20 k-points): from 21 s (bands at 7 k-points) to 30 s (bands at 38 k-points) on 16 vCPUs (AMD EPYC), summing to 80 s.", "Together these used 92 vCPU-minutes."]}}